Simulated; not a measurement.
{"formula": "Sr3Mn2PuO9", "space_group": "P-3m1", "property": "Bader charges", "method": {"name": "r²SCAN+U (U = 1.7 eV on Mn and 1 eV on Pu), with Bader's analysis of the density", "program": "our DFT code", "known_error": "In our tests on over 100 crystals, our DFT code's and VASP's mean charges of an element differed by 0.01 e in the median, and by about 0.3 e at most, in perchlorates, where our DFT code's match a calculation with all the electrons."}, "notes": ["Sites are numbered by element in the order of the structure's list, and are given only where an element's atoms differ by 0.05 e or more.", "A Bader charge is not an oxidation state: in a salt it's usually smaller, and in an alloy it also counts how the atoms share the space.", "Our own script averages the atoms' charges, and gives any maximum of the density on a bond between two like atoms of a non-metal or metalloid to those atoms.", "The values leave out spin–orbit coupling.", "The remaining notes are on the crystal's structure and ground state.", "In our tests on oxides, the gap in r²SCAN with a U missed measured ones by 0.5 eV on average, and was about as often too wide as too narrow.", "r²SCAN+U can choose the wrong magnetic order, or give one to a crystal that really has none."], "caution": "The crystal's structure or ground state is in some doubt; see the notes after the results.", "values": {"mean_charges_e": {"Sr": 1.63, "Mn": 1.99, "Pu": 2.42, "O": -1.25}, "charges_of_unlike_sites_e": {"O1": -1.29, "O2": -1.23}, "mean_basin_volumes_Å3": {"Sr": 16.2, "Mn": 6.7, "Pu": 14.7, "O": 12.7}}, "structure": {"cell": {"a": 5.591, "c": 7.052}, "sites": [["Sr", "1a", 0, 0, 0], ["Sr", "2d", "1/3", "2/3", 0.2929], ["Mn", "2d", "1/3", "2/3", 0.8422], ["Pu", "1b", 0, 0, 0.5], ["O", "3e", 0.5, 0, 0], ["O", "6i", 0.1759, 0.8241, 0.687]], "relaxed_in": "r²SCAN+U (U = 1.7 eV on Mn and 1 eV on Pu)", "starting_structure": "a calculated one from the Alexandria database"}, "ground_state": {"method": "r²SCAN+U", "program": "our DFT code", "energy_above_hull_meV_per_atom": 70, "magnetic_order": "antiferromagnetic"}, "notes_on_the_results": {"notes": ["The remaining notes are on the crystal's structure and ground state.", "The ground state's moments on plutonium are the spins alone, without the orbital moments that spin–orbit coupling brings. The real moments on plutonium, and their order, may be quite different, or they may vanish.", "An order of the f orbitals strains the crystal by up to 0.3% and shifts atoms by up to 0.05 Å, which is averaged out in the structure that is given."]}, "run_times": {"this_property": ["Our DFT code, r²SCAN+U single point with Bader charges (30 atoms, 120 k-points, spin-polarised): 2.0 min on 16 vCPUs (Intel Xeon)."]}}